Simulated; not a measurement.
{"material": "Sc₅Sn₃ on diamond(110)", "family": "contacts to diamond", "design": {"semiconductor": "diamond", "face": "(110)", "contact": "Sc5Sn3", "termination": null}, "name": "Sc₅Sn₃ on diamond(110)", "semiconductor": "diamond", "semiconductor_face": "(110)", "contact": "Sc5Sn3", "contact_structure": "relaxed from COD 8104090", "contact_space_group": "P6_3/mcm", "spin": "none, so any magnetic order is left out", "terminating_element": null, "segregated_element": null, "method": "Periodic cells of alternating semiconductor and contact, each with two interfaces and its own orientation of the contact, which takes the strain. The learned potential PET-MAD chose each cell's endings and arrangement. Our DFT code then relaxed all but the semiconductor's middle in r²SCAN (PAW, 480 eV). A barrier joins r²SCAN's Fermi level to the bulk's HSE06 band edges through the electrostatic potential in that middle, with spin–orbit coupling in the valence edge. It and the interface energy are means of the cell's two interfaces. The interface energy is against the bulk semiconductor and the strained contact, whose strain energy is the learned potential's, at the chemical potentials given, which are in the middle of any range that is left free, and against the pure element for any added atoms. That with no reservoir has each cell at the potentials that favour it least, of those that the two crystals allow. A relaxation has settled once its forces are under 0.12 eV/Å and the next step promises under 0.03 eV, or once they are under 0.35 eV/Å and two steps have gained under 0.03 eV.", "check_against_measurements": {"summary": "This method failed its comparison with measurements on such contacts. Against published hole barriers of 38 contacts on bare or terminated diamond, it was 0.62 eV off (root mean square), and 0.31 eV too high on average. The difference between two contacts or terminations was 0.66 eV off, which ties with the 0.67 eV of predicting none. Compounds and interface energies are unchecked. That comparison came before terminated faces were made to keep their order, and a rerun of most of those cases was no better. The calculated gap is 5.30 eV, against a measured 5.47 (as quoted by Baumann and Nemanich, Journal of Applied Physics 83, 2072, 1998). So these values are this method's, and aren't known to be a real contact's.", "properties": {}}, "notes": ["with one cell, the barrier is that of the arrangement found, and another search could give a different one", "every interface is clean and at 0 K; the search lets the outer 3 to 4 Å of each crystal mix, which for a reactive metal can take up most or all of the contact, as that may be only 11 Å thick", "the search is short and can miss the lowest arrangement, and the barriers have no image lowering or band bending", "the k-mesh is shifted to leave out the zone's centre, so states at a band's very edge aren't sampled; a negative barrier means that the Fermi level lies in the band, and its size is rough", "VASP supplied the band edges' small steps from the k-mesh to the true extrema, and the spin–orbit shift"], "electron_barrier_eV": 4.03, "hole_barrier_eV": 1.27, "hse06_band_gap_eV": 5.3, "interface_energy_J_per_m2": 3.41, "interface_energy_with_no_reservoir_J_per_m2": 3.54, "values_are": "means over the cells", "cells_without_a_result": 0, "barrier_standard_error_eV": 0.14, "barrier_standard_error_is": "from the 0.14 eV by which such a contact's cells usually scatter", "chemical_potentials_against_the_elements_eV": {"C": 0.0, "Sc": -0.66, "Sn": -1.1}, "cells": [{"contact_face": "(10-10)", "contact_strains_percent": [3.5, 1.2], "area_angstrom2": 53.8, "formula": "C168Sc28Sn16", "electron_barrier_eV": 4.03, "hole_barrier_eV": 1.27, "interface_energy_J_per_m2": 3.41, "k_mesh": [4, 4, 1], "largest_force_eV_per_angstrom": 0.299, "relaxation_settled": true, "thickest_mixed_layer_angstrom": 0.0, "contact_atoms": 44, "contact_atoms_over_3.6_angstrom_from_the_semiconductors": 32, "structure_from_the_learned_potential": {"lattice_angstrom": [[5.035, 3.561, 0.0], [-5.035, 7.121, 0.0], [-1.282, 1.764, 37.29]], "species": ["Sc", "Sc", "Sn", "Sn", "Sn", "Sn", "Sc", "Sc", "Sc", "Sc", "C", "C", "C", "C", "C", "C", "C", "C", "C", "C", "C", "C", "C", "C", "C", "C", "C", "C", "C", "C", "C", "C", "C", "C", "C", "C", "C", "C", "C", "C", "C", "C", "C", "C", "C", "C", "C", "C", "C", "C", "C", "C", "C", "C", "C", "C", "C", "C", "C", "C", "C", "C", "C", "C", "C", "C", "C", "C", "C", "C", "C", "C", "C", "C", "C", "C", "C", "C", "C", "C", "C", "C", "C", "C", "C", "C", "C", "C", "C", "C", "C", "C", "C", "C", "C", "C", "C", "C", "C", "C", "C", "C", "C", "C", "C", "C", "C", "C", "C", "C", "C", "C", "C", "C", "C", "C", "C", "C", "C", "C", "C", "C", "C", "C", "C", "C", "C", "C", "C", "C", "C", "C", "C", "C", "C", "C", "C", "C", "C", "C", "C", "C", "C", "C", "C", "C", "C", "C", "C", "C", "C", "C", "C", "C", "C", "C", "C", "C", "C", "C", "C", "C", "C", "C", "C", "C", "C", "C", "C", "C", "C", "C", "C", "C", "C", "C", "C", "C", "Sc", "Sc", "Sc", "Sc", "Sn", "Sn", "Sn", "Sn", "Sc", "Sc", "Sc", "Sc", "Sc", "Sn", "Sn", "Sc", "Sc", "Sc", "Sc", "Sc", "Sn", "Sn", "Sn", "Sn", "Sc", "Sc", "Sc", "Sc", "Sc", "Sn", "Sn", "Sc", "Sc", "Sc"], "cartesian_positions_angstrom": [[0.526, 7.503, -12.672], [-2.037, 5.802, -12.61], [0.688, 4.374, -12.248], [-4.863, 7.068, -12.235], [-2.335, 3.425, -10.691], [-1.564, 8.262, -10.633], [2.926, 4.088, -10.172], [0.473, 2.135, -9.779], [-0.176, 5.568, -9.696], [-3.753, 6.015, -9.69], [1.256, 4.428, -8.223], [-0.004, 0.036, -8.2], [-0.03, 3.625, -8.195], [3.801, 4.446, -8.19], [-1.255, 7.908, -8.179], [-3.753, 7.942, -8.183], [-2.526, 3.67, -8.157], [2.491, 3.586, -8.162], [0.012, 7.155, -8.142], [1.248, 7.979, -8.138], [-2.505, 7.107, -8.145], [-1.272, 4.449, -8.121], [-1.27, 8.92, -6.978], [2.518, 6.213, -6.978], [2.513, 2.669, -6.956], [-0.012, 9.779, -6.949], [-1.264, 1.797, -6.955], [1.268, 5.354, -6.951], [0.0, 2.659, -6.954], [1.264, 1.787, -6.949], [0.005, 6.222, -6.907], [1.258, 8.919, -6.904], [-2.511, 6.221, -6.89], [-1.259, 5.354, -6.886], [-0.008, 10.684, -5.677], [1.252, 4.451, -5.68], [-1.265, 8.018, -5.675], [2.514, 3.564, -5.673], [-0.005, 3.554, -5.676], [3.772, 4.456, -5.682], [-2.521, 3.557, -5.675], [-2.52, 7.128, -5.653], [-3.781, 8.015, -5.672], [-0.005, 7.126, -5.658], [1.256, 8.01, -5.658], [-1.264, 4.447, -5.648], [-1.262, 8.905, -4.407], [1.256, 5.34, -4.408], [2.519, 2.677, -4.412], [-0.004, 9.794, -4.408], [0.002, 2.669, -4.409], [-1.26, 1.779, -4.414], [2.516, 6.228, -4.409], [1.26, 1.783, -4.408], [-2.524, 6.235, -4.398], [-0.005, 6.234, -4.406], [-3.78, 5.338, -4.404], [-1.263, 5.34, -4.393], [-2.518, 7.121, -3.147], [1.259, 8.011, -3.147], [2.518, 3.561, -3.147], [-3.777, 8.011, -3.147], [0.0, 3.561, -3.147], [3.777, 4.451, -3.147], [0.0, 7.121, -3.147], [-1.259, 4.451, -3.147], [0.0, 0.0, -3.147], [-1.259, 8.011, -3.147], [-2.518, 3.561, -3.147], [1.259, 4.451, -3.147], [-1.259, 8.902, -1.888], [-2.518, 6.231, -1.888], [3.777, 5.341, -1.888], [2.518, 2.67, -1.888], [1.259, 5.341, -1.888], [0.0, 2.67, -1.888], [-3.777, 5.341, -1.888], [0.0, 6.231, -1.888], [1.259, 1.78, -1.888], [0.0, 9.792, -1.888], [-1.259, 5.341, -1.888], [2.518, 6.231, -1.888], [0.0, 0.0, -0.629], [-1.259, 8.011, -0.629], [0.0, 3.561, -0.629], [3.777, 4.451, -0.629], [-2.518, 3.561, -0.629], [1.259, 4.451, -0.629], [-2.518, 7.121, -0.629], [1.259, 8.011, -0.629], [2.518, 3.561, -0.629], [1.259, 0.89, -0.629], [0.0, 7.121, -0.629], [-1.259, 4.451, -0.629], [1.259, 1.78, 0.629], [0.0, 9.792, 0.629], [1.259, 5.341, 0.629], [0.0, 2.67, 0.629], [-1.259, 5.341, 0.629], [2.518, 6.231, 0.629], [-1.259, 8.902, 0.629], [-2.518, 6.231, 0.629], [-1.259, 1.78, 0.629], [2.518, 2.67, 0.629], [-3.777, 5.341, 0.629], [0.0, 6.231, 0.629], [2.518, 3.561, 1.888], [1.259, 0.89, 1.888], [-2.518, 3.561, 1.888], [1.259, 4.451, 1.888], [0.0, 7.121, 1.888], [-1.259, 4.451, 1.888], [0.0, 0.0, 1.888], [-1.259, 8.011, 1.888], [0.0, 3.561, 1.888], [3.777, 4.451, 1.888], [-2.518, 7.121, 1.888], [1.259, 8.011, 1.888], [-1.259, 1.78, 3.147], [2.518, 2.67, 3.147], [-1.259, 5.341, 3.147], [2.518, 6.231, 3.147], [-3.777, 5.341, 3.147], [0.0, 6.231, 3.147], [1.259, 1.78, 3.147], [0.0, 9.792, 3.147], [1.259, 5.341, 3.147], [0.0, 2.67, 3.147], [-1.259, 8.902, 3.147], [-2.518, 6.231, 3.147], [-0.006, 3.561, 4.395], [-1.265, 4.458, 4.399], [1.252, 4.452, 4.4], [2.515, 7.125, 4.394], [2.516, 3.566, 4.403], [-5.035, 7.125, 4.406], [-2.517, 7.119, 4.408], [-3.771, 8.007, 4.405], [1.253, 8.014, 4.413], [-1.26, 8.014, 4.407], [-0.005, 7.123, 4.41], [3.777, 4.451, 4.417], [-0.001, 2.674, 5.651], [-1.261, 5.346, 5.66], [1.252, 5.343, 5.653], [2.509, 6.235, 5.645], [-1.261, 8.895, 5.674], [1.259, 1.784, 5.661], [-1.262, 1.791, 5.674], [-3.787, 5.346, 5.678], [2.522, 2.67, 5.669], [-0.006, 6.236, 5.675], [-0.008, 9.794, 5.666], [-2.523, 6.231, 5.67], [-0.006, 3.574, 6.89], [-1.254, 4.436, 6.896], [1.263, 4.431, 6.895], [-2.522, 3.578, 6.897], [2.532, 3.577, 6.934], [-3.784, 8.008, 6.94], [1.245, 7.998, 6.943], [-1.271, 7.994, 6.952], [-2.53, 7.126, 6.943], [-0.008, 0.015, 6.943], [3.778, 4.438, 6.97], [-0.01, 7.139, 6.978], [-0.011, 2.665, 8.119], [2.507, 6.199, 8.133], [1.277, 5.365, 8.13], [-1.251, 5.338, 8.138], [-1.28, 8.918, 8.151], [-1.266, 1.887, 8.153], [0.012, 6.124, 8.175], [0.025, 9.788, 8.182], [-2.502, 6.166, 8.176], [1.237, 1.847, 8.186], [-3.782, 5.373, 8.193], [2.525, 2.65, 8.207], [-2.501, 4.227, 9.685], [1.091, 3.781, 9.693], [-3.317, 7.467, 9.779], [-0.859, 9.42, 10.167], [-0.313, 6.474, 10.621], [-1.084, 1.64, 10.689], [-3.626, 5.262, 12.226], [1.931, 2.575, 12.236], [-0.788, 4.007, 12.599], [1.773, 5.706, 12.665], [-1.465, 7.57, 13.287], [-0.136, 0.328, 13.321], [1.756, 3.005, 15.041], [-0.089, 5.652, 15.036], [-1.47, 2.291, 15.045], [-3.335, 4.914, 15.039], [-0.125, 0.335, 16.766], [-1.46, 7.591, 16.758], [1.73, 5.747, 17.433], [-0.787, 3.966, 17.445], [1.997, 2.697, 17.887], [-3.574, 5.232, 17.883], [-1.057, 1.668, 19.399], [-0.519, 6.261, 19.394], [-3.305, 7.525, 19.837], [-0.79, 9.306, 19.849], [1.055, 4.033, 20.52], [-2.639, 3.898, 20.514], [-0.768, 6.565, 22.237], [2.423, 2.09, 22.244], [-3.995, 5.851, 22.236], [-0.823, 1.354, 22.245], [-2.669, 3.887, 23.962], [1.048, 4.008, 23.993]]}, "structure_relaxed_in_r2scan": {"lattice_angstrom": [[5.035, 3.561, 0.0], [-5.035, 7.121, 0.0], [-1.286, 1.766, 37.577]], "species": ["Sc", "Sc", "Sn", "Sn", "Sn", "Sn", "Sc", "Sc", "Sc", "Sc", "C", "C", "C", "C", "C", "C", "C", "C", "C", "C", "C", "C", "C", "C", "C", "C", "C", "C", "C", "C", "C", "C", "C", "C", "C", "C", "C", "C", "C", "C", "C", "C", "C", "C", "C", "C", "C", "C", "C", "C", "C", "C", "C", "C", "C", "C", "C", "C", "C", "C", "C", "C", "C", "C", "C", "C", "C", "C", "C", "C", "C", "C", "C", "C", "C", "C", "C", "C", "C", "C", "C", "C", "C", "C", "C", "C", "C", "C", "C", "C", "C", "C", "C", "C", "C", "C", "C", "C", "C", "C", "C", "C", "C", "C", "C", "C", "C", "C", "C", "C", "C", "C", "C", "C", "C", "C", "C", "C", "C", "C", "C", "C", "C", "C", "C", "C", "C", "C", "C", "C", "C", "C", "C", "C", "C", "C", "C", "C", "C", "C", "C", "C", "C", "C", "C", "C", "C", "C", "C", "C", "C", "C", "C", "C", "C", "C", "C", "C", "C", "C", "C", "C", "C", "C", "C", "C", "C", "C", "C", "C", "C", "C", "C", "C", "C", "C", "C", "C", "Sc", "Sc", "Sc", "Sc", "Sn", "Sn", "Sn", "Sn", "Sc", "Sc", "Sc", "Sc", "Sc", "Sn", "Sn", "Sc", "Sc", "Sc", "Sc", "Sc", "Sn", "Sn", "Sn", "Sn", "Sc", "Sc", "Sc", "Sc", "Sc", "Sn", "Sn", "Sc", "Sc", "Sc"], "cartesian_positions_angstrom": [[0.551, 7.513, -12.852], [-2.009, 5.796, -12.743], [0.734, 4.431, -12.295], [-4.779, 7.049, -12.278], [-2.275, 3.423, -10.969], [-1.636, 8.162, -10.911], [3.003, 4.026, -10.242], [0.503, 2.144, -9.82], [-0.193, 5.587, -9.706], [-3.669, 5.968, -9.711], [1.252, 4.442, -8.164], [0.001, 0.015, -8.153], [-0.021, 3.629, -8.194], [3.807, 4.426, -8.202], [-1.243, 7.885, -8.055], [-3.766, 7.933, -8.185], [-2.541, 3.703, -8.004], [2.483, 3.593, -8.186], [0.006, 7.15, -8.118], [1.251, 7.974, -8.111], [-2.497, 7.13, -8.135], [-1.29, 4.429, -8.118], [-1.267, 8.926, -6.967], [2.514, 6.195, -6.961], [2.507, 2.665, -6.971], [-0.01, 9.774, -6.939], [-1.256, 1.789, -6.968], [1.256, 5.356, -6.938], [-0.004, 2.668, -6.948], [1.255, 1.788, -6.953], [-0.003, 6.216, -6.894], [1.254, 8.918, -6.89], [-2.514, 6.214, -6.893], [-1.266, 5.356, -6.888], [-0.001, 10.685, -5.671], [1.272, 4.442, -5.675], [-1.254, 8.0, -5.662], [2.528, 3.556, -5.68], [0.009, 3.559, -5.668], [3.781, 4.451, -5.683], [-2.516, 3.565, -5.654], [-2.514, 7.127, -5.654], [-3.776, 8.01, -5.677], [0.002, 7.116, -5.643], [1.26, 8.009, -5.645], [-1.256, 4.438, -5.654], [-1.255, 8.902, -4.412], [1.265, 5.337, -4.411], [2.523, 2.668, -4.411], [0.001, 9.792, -4.407], [0.01, 2.664, -4.409], [-1.253, 1.782, -4.415], [2.523, 6.224, -4.407], [1.265, 1.778, -4.414], [-2.514, 6.232, -4.397], [0.002, 6.22, -4.393], [-3.771, 5.345, -4.397], [-1.259, 5.336, -4.399], [-2.518, 7.121, -3.147], [1.259, 8.011, -3.147], [2.518, 3.561, -3.147], [-3.777, 8.011, -3.147], [0.0, 3.561, -3.147], [3.777, 4.451, -3.147], [0.0, 7.121, -3.147], [-1.259, 4.451, -3.147], [0.0, 0.0, -3.147], [-1.259, 8.011, -3.147], [-2.518, 3.561, -3.147], [1.259, 4.451, -3.147], [-1.259, 8.902, -1.888], [-2.518, 6.231, -1.888], [3.777, 5.341, -1.888], [2.518, 2.67, -1.888], [1.259, 5.341, -1.888], [0.0, 2.67, -1.888], [-3.777, 5.341, -1.888], [0.0, 6.231, -1.888], [1.259, 1.78, -1.888], [0.0, 9.792, -1.888], [-1.259, 5.341, -1.888], [2.518, 6.231, -1.888], [0.0, 0.0, -0.629], [-1.259, 8.011, -0.629], [0.0, 3.561, -0.629], [3.777, 4.451, -0.629], [-2.518, 3.561, -0.629], [1.259, 4.451, -0.629], [-2.518, 7.121, -0.629], [1.259, 8.011, -0.629], [2.518, 3.561, -0.629], [1.259, 0.89, -0.629], [0.0, 7.121, -0.629], [-1.259, 4.451, -0.629], [1.259, 1.78, 0.629], [0.0, 9.792, 0.629], [1.259, 5.341, 0.629], [0.0, 2.67, 0.629], [-1.259, 5.341, 0.629], [2.518, 6.231, 0.629], [-1.259, 8.902, 0.629], [-2.518, 6.231, 0.629], [-1.259, 1.78, 0.629], [2.518, 2.67, 0.629], [-3.777, 5.341, 0.629], [0.0, 6.231, 0.629], [2.518, 3.561, 1.888], [1.259, 0.89, 1.888], [-2.518, 3.561, 1.888], [1.259, 4.451, 1.888], [0.0, 7.121, 1.888], [-1.259, 4.451, 1.888], [0.0, 0.0, 1.888], [-1.259, 8.011, 1.888], [0.0, 3.561, 1.888], [3.777, 4.451, 1.888], [-2.518, 7.121, 1.888], [1.259, 8.011, 1.888], [-1.259, 1.78, 3.147], [2.518, 2.67, 3.147], [-1.259, 5.341, 3.147], [2.518, 6.231, 3.147], [-3.777, 5.341, 3.147], [0.0, 6.231, 3.147], [1.259, 1.78, 3.147], [0.0, 9.792, 3.147], [1.259, 5.341, 3.147], [0.0, 2.67, 3.147], [-1.259, 8.902, 3.147], [-2.518, 6.231, 3.147], [0.0, 3.556, 4.402], [-1.257, 4.452, 4.398], [1.259, 4.444, 4.396], [2.523, 7.122, 4.398], [2.521, 3.557, 4.412], [-5.034, 7.115, 4.42], [-2.516, 7.121, 4.413], [-3.775, 8.002, 4.406], [1.261, 8.008, 4.404], [-1.256, 8.006, 4.41], [0.003, 7.121, 4.414], [3.78, 4.441, 4.407], [0.002, 2.66, 5.658], [-1.258, 5.348, 5.657], [1.262, 5.342, 5.646], [2.521, 6.23, 5.649], [-1.253, 8.894, 5.68], [1.261, 1.773, 5.668], [-1.256, 1.782, 5.657], [-3.777, 5.339, 5.669], [2.524, 2.655, 5.672], [0.0, 6.222, 5.666], [0.003, 9.784, 5.688], [-2.519, 6.229, 5.674], [-0.001, 3.579, 6.892], [-1.251, 4.434, 6.896], [1.264, 4.437, 6.894], [-2.519, 3.579, 6.893], [2.523, 3.573, 6.935], [-3.772, 8.005, 6.95], [1.252, 7.995, 6.94], [-1.262, 8.004, 6.97], [-2.511, 7.127, 6.953], [0.01, 0.01, 6.967], [3.779, 4.417, 6.965], [-0.001, 7.144, 6.974], [-0.022, 2.648, 8.116], [2.515, 6.194, 8.112], [1.272, 5.368, 8.119], [-1.234, 5.349, 8.137], [-1.285, 8.934, 8.183], [-1.273, 1.926, 8.01], [0.023, 6.106, 8.07], [0.036, 9.767, 8.203], [-2.505, 6.151, 8.186], [1.246, 1.848, 8.195], [-3.773, 5.355, 8.156], [2.519, 2.661, 8.165], [-2.421, 4.188, 9.708], [1.062, 3.804, 9.702], [-3.293, 7.469, 9.82], [-0.797, 9.37, 10.238], [-0.382, 6.382, 10.881], [-1.035, 1.639, 10.937], [-3.544, 5.258, 12.265], [1.972, 2.636, 12.284], [-0.77, 4.008, 12.72], [1.795, 5.717, 12.829], [-1.422, 7.592, 13.447], [-0.088, 0.322, 13.459], [1.783, 3.01, 15.145], [-0.053, 5.614, 15.192], [-1.441, 2.33, 15.197], [-3.293, 4.914, 15.137], [-0.08, 0.338, 16.886], [-1.432, 7.601, 16.878], [1.762, 5.75, 17.568], [-0.756, 3.969, 17.612], [2.029, 2.719, 18.014], [-3.541, 5.219, 18.01], [-1.023, 1.66, 19.541], [-0.489, 6.28, 19.536], [-3.275, 7.529, 19.936], [-0.757, 9.31, 19.98], [1.084, 4.039, 20.669], [-2.6, 3.899, 20.664], [-0.739, 6.568, 22.409], [2.46, 2.05, 22.357], [-3.966, 5.89, 22.353], [-0.781, 1.354, 22.418], [-2.612, 3.88, 24.091], [1.089, 4.029, 24.103]]}}], "notes_on_the_results": {"notes": ["the search could add or remove atoms at the chemical potentials given, as if from a reservoir, and the interface energy includes what that gained; had the two crystals been their only source, with pure elements left over, the same cells would give 3.54 J/m², or less if those elements reacted in turn"]}, "run_times": ["structure search with the learned potential PET-MAD (212 atoms): 976 s on 16 vCPUs (AMD EPYC).", "r²SCAN relaxation in our DFT code (212 atoms): 338 s on 16 vCPUs (Intel Xeon).", "r²SCAN single point in our DFT code (212 atoms): 411 s on 16 vCPUs (AMD EPYC)."]}